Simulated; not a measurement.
{"formula": "AgTcCl4", "space_group": "P-1", "property": "Bader charges", "method": {"name": "r²SCAN+rVV10, with Bader's analysis of the density", "program": "our DFT code", "known_error": "In our tests on over 100 crystals, our DFT code's and VASP's mean charges of an element differed by 0.01 e in the median, and by about 0.3 e at most, in perchlorates, where our DFT code's match a calculation with all the electrons."}, "notes": ["Sites are numbered by element in the order of the structure's list, and are given only where an element's atoms differ by 0.05 e or more.", "A Bader charge is not an oxidation state: in a salt it's usually smaller, and in an alloy it also counts how the atoms share the space.", "Our own script averages the atoms' charges, and gives any maximum of the density on a bond between two like atoms of a non-metal or metalloid to those atoms.", "The remaining notes are on the crystal's structure and ground state.", "Without a U, the gap in r²SCAN+rVV10 of a compound with moments on an open d shell can be several times too narrow.", "r²SCAN+rVV10 can choose the wrong magnetic order, or give one to a crystal that really has none."], "caution": "The crystal's structure or ground state is in some doubt; see the notes after the results.", "structure": {"cell": {"a": 6.89, "b": 6.714, "c": 7.574, "alpha": 63.93, "beta": 62.53, "gamma": 75.75}, "sites": [["Ag", "2i", 0.1765, 0.0976, 0.1027], ["Tc", "2i", 0.47, 0.1755, 0.4741], ["Cl", "2i", 0.1154, 0.2057, 0.7307], ["Cl", "2i", 0.2057, 0.6719, 0.7998], ["Cl", "2i", 0.3148, 0.321, 0.2287], ["Cl", "2i", 0.4165, 0.7854, 0.2931]], "relaxed_in": "r²SCAN+rVV10", "starting_structure": "a calculated one from the Alexandria database"}, "values": {"mean_charges_e": {"Ag": 0.67, "Tc": 1.28, "Cl": -0.49}, "charges_of_unlike_sites_e": {"Cl1": -0.49, "Cl2": -0.48, "Cl3": -0.46, "Cl4": -0.52}, "mean_basin_volumes_Å3": {"Ag": 19.9, "Tc": 14.5, "Cl": 26.2}}, "ground_state": {"method": "r²SCAN+rVV10", "program": "our DFT code", "energy_above_hull_meV_per_atom": 12, "magnetic_order": "antiferromagnetic"}, "notes_on_the_results": {"notes": ["The remaining notes are on the crystal's structure and ground state.", "The crystal's relaxation moved far from the starting structure."]}, "run_times": {"this_property": ["Our DFT code, r²SCAN+rVV10 single point with Bader charges (24 atoms, 80 k-points, spin-polarised): 2.4 min on 16 vCPUs (Intel Xeon)."]}}